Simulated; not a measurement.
{"formula": "NiSeO3·2H2O", "space_group": "P2_1/c", "property": "lattice thermal conductivity", "of": {"temperature_K": 300}, "method": {"name": "the phonons' Boltzmann equation with three-phonon, four-phonon and isotope scattering but none by spins, and wave-like tunnelling between branches, on forces from r²SCAN+U", "program": "The DFT code, and phono3py 4.13, with our own scripts for the force constants, the four-phonon rates and the isotopes' scattering", "known_error": "In our test of r²SCAN near 300 K on 44 crystals that are bonded in three dimensions, it lay typically 13% above single crystals' measured values and 50% above polycrystals', and one in ten was off by a factor of 2. None of those was a metal or a magnet, or held hydrogen. Our first tests had four-phonon rates from the quartic constants alone. With this record's method, on r²SCAN's or r²SCAN+rVV10's forces from the DFT code, 68 crystals' conductivities near 300 K lay a median of 12% above their measured values, and missed them by a factor of 1.3 on average. Most of those have no molecular ion."}, "notes": ["The conductivity is a mean over directions, for the perfect lattice as it is at 0 K, whether or not that survives to this temperature.", "The force constants were fitted to the forces in 36 randomly displaced supercells, with Born charges found by perturbation theory with PBEsol+U, on the crystal as relaxed in that, with a U of 6.2 eV on Ni.", "The forces are those of the antiferromagnetic state that was calculated, at 0 K. Heat that the spins carry is left out, and so is their scattering of phonons. That scattering would lower the lattice's part, above all where the spins are disordered. In our test at 300 K, MnF₂, MnO and MnTe, and NiO and Fe₂O₃ with a U, came out at 0.7 to 1.4 times their measured conductivities, but Cr₂O₃ at 3.4 times.", "The strongest bonds set the cubic forces' share, which says little of a loosely held atom.", "The carriers' medians are weighted by the heat that each mode carries, and that of the free path needn't be the product of the other two. These medians follow whichever modes still carry the heat, so more scattering can raise them.", "Branches are counted from the lowest at each wavevector.", "The phonons' mesh has 125 wavevectors, and a listed mode's share of the heat is that of all its equivalent wavevectors together. The modes nearest Γ also stand for the longer waves that the mesh misses, so their shares, and those of the lowest frequencies, depend on the mesh.", "Tunnelling between branches is in the conductivity, and is left out of the shares of the heat and of the medians.", "Hydrogen's zero-point motion is large, and its effect on the force constants is left out. In our test, r²SCAN gave LiH 1.5 times its measured conductivity, and NaH 3 times a pressed pellet's.", "An element's sites are numbered in the order in which the structure lists them.", "The heat capacity and the diffusivity too are the vibrations' alone.", "Wavevectors q are in the reciprocal axes of the conventional cell.", "The remaining notes are on the crystal's structure and ground state.", "In our tests on oxides of divalent Mn or Ni, the gap in r²SCAN with a U was mostly too narrow, by up to 1.8 eV.", "r²SCAN+U can choose the wrong magnetic order, or give one to a crystal that really has none."], "caution": "The crystal's structure or ground state is in some doubt; see the notes after the results.", "structure": {"cell": {"a": 6.449, "b": 8.712, "c": 9.097, "beta": 125.31}, "sites": [["Ni", "4e", 0.1679, 0.1374, 0.0193], ["H", "4e", 0.0799, 0.1317, 0.6423], ["H", "4e", 0.308, 0.0758, 0.6332], ["H", "4e", 0.3049, -0.0164, 0.2969], ["H", "4e", 0.43, 0.1481, 0.3742], ["Se", "4e", 0.2349, 0.6528, 0.3363], ["O", "4e", 0.0902, 0.6715, 0.7641], ["O", "4e", 0.1402, 0.5935, 0.4692], ["O", "4e", 0.1578, 0.1408, 0.5765], ["O", "4e", 0.4078, 0.0642, 0.292], ["O", "4e", 0.4591, 0.2009, 0.0009]], "relaxed_in": "r²SCAN+U (U = 2.4 eV on Ni)", "starting_structure": "a measured one from the Crystallography Open Database"}, "values": {"conductivity_W_per_m_K": 3.1, "conductivity_by_axis_W_per_m_K": {"a": 3.9, "b": 2.8, "c": 3.1}, "principal_conductivities_W_per_m_K": [2.8, 2.8, 3.9], "isotopically_pure_conductivity_W_per_m_K": 3.2, "conductivity_in_100_nm_grains_W_per_m_K": 2.4, "conductivity_by_axis_within_one_100_nm_grain_W_per_m_K": {"a": 3.1, "b": 2.1, "c": 2.3}, "frequency_below_which_heat_is_carried_in_100_nm_grains_cm-1": {"50%": 65, "90%": 142}, "percent_of_heat_by_the_lowest_three_branches_in_100_nm_grains": 67, "lattice_thermal_diffusivity_mm2_per_s": 1.2, "isochoric_heat_capacity_MJ_per_m3_K": 2.52, "heat_carriers": {"median_free_path_nm": 27, "median_speed_km_per_s": 2.6, "median_lifetime_ps": 7.2, "percent_of_heat_capacity_that_carries_half_the_heat": 0.71}, "frequency_below_which_heat_is_carried_cm-1": {"50%": 56, "90%": 122}, "percent_of_heat_by_frequency_cm-1": {"0 to 40": 31, "40 to 60": 24, "60 to 80": 22, "80 to 100": 8, "100 to 120": 5, "120 to 140": 3, "140 to 160": 2, "160 to 180": 1, "over 180": 5}, "percent_of_heat_by_branch": {"1": 26, "2": 25, "3": 23, "4": 4, "5": 5, "6": 2, "7 to 132": 15}, "modes_that_carry_the_most_heat": [{"branch": 2, "at": "q = (0, 1/5, 0)", "equivalent_wavevectors": 2, "frequency_cm-1": 25, "speed_km_per_s": 3.2, "lifetime_ps": 42, "percent_of_heat": 3.7}, {"branch": 3, "at": "q = (0, 0, 1/5)", "equivalent_wavevectors": 2, "frequency_cm-1": 40, "speed_km_per_s": 4.3, "lifetime_ps": 19, "percent_of_heat": 3.6}, {"branch": 1, "at": "q = (0, 0, 1/5)", "equivalent_wavevectors": 2, "frequency_cm-1": 23, "speed_km_per_s": 2.5, "lifetime_ps": 52, "percent_of_heat": 3.4}, {"branch": 1, "at": "q = (1/5, 0, −1/5)", "equivalent_wavevectors": 2, "frequency_cm-1": 27, "speed_km_per_s": 2.6, "lifetime_ps": 38, "percent_of_heat": 3.3}, {"branch": 2, "at": "q = (0, 0, 1/5)", "equivalent_wavevectors": 2, "frequency_cm-1": 29, "speed_km_per_s": 3.1, "lifetime_ps": 28, "percent_of_heat": 2.9}, {"branch": 3, "at": "q = (0, 1/5, 0)", "equivalent_wavevectors": 2, "frequency_cm-1": 36, "speed_km_per_s": 4.5, "lifetime_ps": 15, "percent_of_heat": 2.6}, {"branch": 3, "at": "q = (1/5, 0, −1/5)", "equivalent_wavevectors": 2, "frequency_cm-1": 65, "speed_km_per_s": 5.7, "lifetime_ps": 6.3, "percent_of_heat": 2.6}, {"branch": 3, "at": "q = (1/5, 1/5, −1/5)", "equivalent_wavevectors": 4, "frequency_cm-1": 71, "speed_km_per_s": 4.9, "lifetime_ps": 5.6, "percent_of_heat": 2.6}], "heat_capacity_weighted_anharmonic_linewidth_percent_of_frequency": 3.1, "cubic_forces_at_classical_thermal_displacements_percent_of_harmonic": 18, "four_phonon_percent_of_heat_carrying_phonons_scattering": 7, "tunnelling_percent_of_conductivity": 13}, "ground_state": {"method": "r²SCAN+U", "program": "dft", "energy_above_hull_meV_per_atom": 0, "magnetic_order": "antiferromagnetic"}, "notes_on_the_results": {"notes": ["The isotopes' scattering is by Tamura's formula, with each atom's density of modes from our own sum over 7,575 wavevectors, in place of phono3py's widths.", "The four-phonon rates are our own sum of the golden rule. Beside the quartic constants, their amplitude has the cubic ones in second order, which cancel much of the quartic term where stiff bonds swing.", "Resonances, which the three-phonon rates already count, are subtracted from the four-phonon ones, and a rate that then falls below zero is set to zero.", "The direction of the lowest principal value lies 1° from the normal to a and b.", "The conductivity would be 7% higher without four-phonon scattering, and unchanged in the relaxation-time approximation.", "Our own correction for the longest sound waves, which phono3py's mesh samples poorly, gives 17% of the conductivity.", "The grains' walls are taken to scatter every phonon. The conductivity in grains includes 0.41 W/(m K) of tunnelling, which was calculated again with the walls' scattering added to the modes' widths. The values by axis within one grain include tunnelling.", "Tunnelling isn't calculated again for the mean values without four-phonon scattering and with one isotope of each element, but is held at 0.41 W/(m K).", "By the fitted force constants, the lowest optical mode at Γ is 80 cm⁻¹, moving the atoms mostly along a, with 36% of its kinetic energy on O (13% on O5 and 11% on O2), 34% on Ni and 29% on Se; and the lowest mode of the waves that double the cell, at q = (0, 1/2, 0), is 47 cm⁻¹, moving the atoms mostly along a, with 37% of its kinetic energy on Se, 35% on O and 27% on Ni. A mode can be low because its atoms are heavy, so these shares needn't show which atom is held most loosely.", "A separate calculation of its harmonic spectrum, by frozen waves, found no imaginary mode at its own wavevectors.", "The remaining notes are on the crystal's structure and ground state.", "In rougher runs, whose k-points may differ, another magnetic order lies only 1.8 meV per Ni above the one that is given, and has a gap in r²SCAN+U that is about 0.4 eV narrower."]}, "run_times": {"this_property": ["Drawing of randomly displaced supercells: 12 s on 4 vCPUs (AMD EPYC).", "r²SCAN+U single point, 40 runs (spin-polarised): from 34 s (264 atoms, 1 k-point) to 3.8 min (440 atoms, 2 k-points) on 16 vCPUs, summing to 73 min.", "PBEsol+U single point, 2 runs (88 atoms, spin-polarised): 16 s (18 k-points) and 33 s (54 k-points) on 16 vCPUs (AMD EPYC).", "PBEsol+U relaxation (88 atoms, 18 k-points, spin-polarised, 9 steps): 45 s on 16 vCPUs (AMD EPYC).", "PBEsol+U single point with band energies, 3 runs (88 atoms, 54 k-points, spin-polarised): from 39 s (bands at 10 k-points) to 1.8 min (bands at 60 k-points) on 16 vCPUs (AMD EPYC), summing to 3.7 min.", "PBEsol+U DFPT permittivity and Born charges with their ground state (88 atoms, 18 k-points, further k-points of its own for the field's response, spin-polarised): 4.4 min on 16 vCPUs (AMD EPYC).", "phono3py and our own script, phonon Boltzmann transport with three-phonon scattering and randomly sampled four-phonon processes, after a fit of force constants to given forces (44 atoms, 125 three-phonon q-points): 59 min on 16 vCPUs (AMD EPYC).", "Together these used 38 vCPU-hours."]}}